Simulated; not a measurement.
{"formula": "Mg(ClO2)2·6H2O", "space_group": "P4_2/nmc", "property": "Bader charges", "method": {"name": "r²SCAN+rVV10, with Bader's analysis of the density", "program": "our DFT code", "known_error": "In our tests on over 100 crystals, our DFT code's and VASP's mean charges of an element differed by 0.01 e in the median, and by about 0.3 e at most, in perchlorates, where our DFT code's match a calculation with all the electrons."}, "notes": ["Sites are numbered by element in the order of the structure's list, and are given only where an element's atoms differ by 0.05 e or more.", "A Bader charge is not an oxidation state: in a salt it's usually smaller, and in an alloy it also counts how the atoms share the space.", "Our own script averages the atoms' charges, and gives any maximum of the density on a bond between two like atoms of a non-metal or metalloid to those atoms.", "The remaining notes are on the crystal's structure and ground state.", "In a crystal of molecules, the gap in r²SCAN+rVV10 was typically 35 to 45% narrower than by G₀W₀ in our tests."], "structure": {"origin_choice": 2, "cell": {"a": 7.392, "c": 9.668}, "sites": [["Mg", "2a", 0.75, 0.25, 0.75], ["H", "8g", 0.25, 0.6408, 0.5163], ["H", "16h", 0.0563, 0.0559, 0.1934], ["Cl", "4d", 0.25, 0.25, -0.0007], ["O", "4c", 0.75, 0.25, 0.5398], ["O", "8f", 0.0542, 0.9458, 0.25], ["O", "8g", 0.25, 0.0774, 0.5956]], "relaxed_in": "r²SCAN+rVV10", "starting_structure": "a calculated one from the Materials Project"}, "values": {"mean_charges_e": {"Mg": 1.78, "H": 0.64, "Cl": 1.01, "O": -1.15}, "charges_of_unlike_sites_e": {"O1": -1.31, "O2": -1.32, "O3": -0.89}, "mean_basin_volumes_Å3": {"Mg": 4.5, "H": 1.8, "Cl": 22.6, "O": 18.1}}, "ground_state": {"method": "r²SCAN+rVV10", "program": "our DFT code", "energy_above_hull_meV_per_atom": 91, "magnetic_order": "none"}, "notes_on_the_results": {"notes": ["The basins leave out 5% of the cell, where the density is under 0.001 electrons per bohr³."]}, "run_times": {"this_property": ["Our DFT code, r²SCAN+rVV10 single point with Bader charges (50 atoms, 72 k-points): 14 s on 16 vCPUs (AMD EPYC)."]}}